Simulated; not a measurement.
{"reaction": "MoO(NMe2)4 → Mo(O)H(NMe2)3 + MeN=CH2", "what": "β-Hydride elimination from NMe2 in tetrakis(dimethylamido)oxomolybdenum, in the gas", "ligands": {"NMe2": "dimethylamido"}, "about": "Each species is calculated as one uncharged molecule in vacuum, in its lowest form found, whatever its form in a real solid, liquid or vapour. Molecules are chosen to fill series, and some have never been made.", "series": ["β-Hydride elimination from X in Mo(O)X4, in the gas"], "method": {"program": "The DFT code, in Gaussian basis sets, with all electrons and scalar relativity (X2C).", "structures": "Shapes, conformers and spins were searched with the learned potential OrbMol-v2. The lowest few of each spin were then relaxed in PBE0-D3(BJ), which also gave the harmonic vibrations. That used x2c-TZVPPall on C and H, and the energies' basis on other atoms.", "energies": "Single points on those structures, each with a search for lower electronic states, in x2c-TZVPPall (quadruple zeta from K on) with added diffuse functions, and with no counterpoise correction. Open shells are unrestricted, and so is a singlet where that lowers it. Each species has the spin that is lowest in ωB97M-V, which is the main method. ωB97M(2) is a double hybrid.", "CCSD(T)": "On restricted Hartree–Fock orbitals, in x2c-TZVPPall, plus MP2's change on going to x2c-QZVPPall with added diffuse functions. Hf to Hg instead have cc-pwCVTZ-PP and cc-pwCVQZ-PP, with core potentials. The valence is correlated, with any shells just under it, and the rest is frozen. It isn't extrapolated to a complete basis.", "thermal_terms": "An ideal gas at 1 bar, of rigid rotors with PBE0-D3(BJ)'s unscaled harmonic vibrations. The entropy of modes under about 100 cm⁻¹ is damped by Grimme's formula. Only one conformer counts, so entropies and free energies of floppy molecules are rough. All the methods share these terms, and the spin–orbit shift.", "charges_and_bond_orders": "Intrinsic charges and spin populations come from the DFT code's own form of intrinsic atomic orbitals, and bond orders are Wiberg–Mayer indices in similar orbitals.", "spin_orbit_coupling": "Its shift is that of self-consistent two-component PBE0, in a triple-zeta basis with spin–orbit core potentials on heavy atoms. A light degenerate radical has its first-order lowering instead, and a free F, Cl or Br atom has its hydride's shift plus that lowering (an atom's from the DFT code's built-in PBE atom)."}, "check_against_measurements": "This kind of step is unchecked, as the check had no such case. On 16 measured enthalpies of reductive elimination (of H2, CH4, SiH4 or a halogen, mostly from groups 13 and 14), ωB97M-V is off by a mean of 11 kJ/mol (3.7%), and passes the marks that were set beforehand.", "check_of_the_search": "Of 139 random reactions that were searched again, with 2.5 times the effort and other random starts, 0 of 263 species and 2 of 32 saddles came out over 4 kJ/mol lower. The largest fall in a barrier was 41 kJ/mol (13%). The reaction enthalpies moved by a mean of 0.1 kJ/mol (0.04%). That leaves out 1 whose repeat hadn't ended.", "products_less_reactants": {"enthalpy_at_298_K_kJ_per_mol": {"ωB97M-V": 89.5, "PBE0-D3(BJ)": 111.9, "r²SCAN-D4": 121.6, "ωB97M(2)": 116.1, "CCSD(T)": 110.1}, "agreement": "The 5 values agree on its sign. They span 32 kJ/mol, or 36% of ωB97M-V's.", "its_parts_kJ_per_mol": {"ωB97M-V electronic energy": 103.3, "spin–orbit shift": 0.0, "PBE0-D3(BJ) zero-point energy": -15.2, "heating to 298 K": 1.4}, "PBE0-D3(BJ)_entropy_at_298_K_J_per_mol_K": 179, "ωB97M-V_Gibbs_energy_at_1_bar_kJ_per_mol": {"298 K": 36, "500 K": 0, "700 K": -36}, "D3(BJ)_dispersion's_part_of_PBE0's_value_kJ_per_mol": 27.0}, "barrier": {"path": "One step, in the reactant's spin, in which a hydrogen moves from the ligand's β carbon to the centre, through a four-membered ring. No other mechanism was searched, and one may be faster.", "search": "It's the lowest found in 40 tries with the learned potential OrbMol-v2, refined in PBE0-D3(BJ). It was followed downhill to both sides in PBE0-D3(BJ) too.", "check_against_measurements": "This reaction counts as unchecked, as the check had too few cases like it. A check on 9 measured activation energies (of β-hydride elimination from alkyls of B, Al and Ga, and of the decay of SiH4, Si2H6 and GeH4) missed its marks, as only 5 gave a saddle in PBE0. With ωB97M-V added for such saddles, 9 of the same cases give one, and ωB97M-V is off by a mean of 10 kJ/mol (6.3%), and most on Si2H6, whose saddle lies under its products. Its changes between like molecules are 83% off, and too few are clear for a verdict.", "from_the_separate_reactants_to_the_saddle_without_tunnelling": {"enthalpy_at_298_K_kJ_per_mol": {"ωB97M-V": 168.1, "PBE0-D3(BJ)": 181.7, "r²SCAN-D4": 168.5, "ωB97M(2)": 170.1, "CCSD(T)": 167.8}, "agreement": "The 5 values agree on its sign. They span 14 kJ/mol, or 8% of ωB97M-V's.", "its_parts_kJ_per_mol": {"ωB97M-V electronic energy": 181.5, "spin–orbit shift": 0.0, "PBE0-D3(BJ) zero-point energy": -10.6, "heating to 298 K": -2.8}, "PBE0-D3(BJ)_entropy_at_298_K_J_per_mol_K": -24, "ωB97M-V_Gibbs_energy_at_1_bar_kJ_per_mol": {"298 K": 175, "500 K": 179, "700 K": 182}, "D3(BJ)_dispersion's_part_of_PBE0's_value_kJ_per_mol": 3.1}, "saddle_in_PBE0-D3(BJ)": {"imaginary_wavenumber_cm⁻¹": 364, "breaking": [{"bond": "C–H", "length_Å": 1.569, "order": 0.33}, {"bond": "Mo–N", "length_Å": 2.541, "order": 0.24}], "forming": [{"bond": "Mo–H", "length_Å": 1.784, "order": 0.45}], "moving_hydrogen's_intrinsic_charge_e": -0.1, "centre's_intrinsic_charge_e": 1.5, "atoms_Å": "Mo 0.000 0.000 0.000; O -0.215 0.575 -1.564; C 2.142 -0.168 1.521; N 1.123 -0.651 2.185; C 1.219 -2.060 2.504; H 2.338 0.899 1.561; H 1.783 -0.053 -0.002; H 3.013 -0.793 1.289; H 0.233 -2.518 2.554; H 1.676 -2.174 3.493; H 1.822 -2.627 1.784; C -2.841 -0.417 0.178; N -1.631 -0.451 0.980; C -1.925 -0.803 2.342; H -2.629 -0.137 -0.852; H -3.555 0.304 0.595; H -3.325 -1.402 0.171; H -2.707 -0.142 2.737; H -1.039 -0.709 2.962; H -2.313 -1.830 2.414; C 0.062 2.242 2.100; N 0.202 1.865 0.719; C 0.817 2.918 -0.046; H -0.443 1.466 2.669; H -0.513 3.174 2.175; H 1.032 2.430 2.587; H 1.869 3.075 0.243; H 0.785 2.685 -1.109; H 0.297 3.870 0.123; C 1.209 -2.202 -1.663; N 0.287 -1.903 -0.598; C -0.292 -3.110 -0.077; H 1.509 -1.293 -2.184; H 2.119 -2.701 -1.297; H 0.746 -2.877 -2.396; H -0.787 -3.666 -0.887; H 0.453 -3.791 0.360; H -1.036 -2.889 0.686"}}, "rates": {"method": "Transition-state theory for this one path, with no tunnelling or recrossing. It's capped where the step or its reverse would outrun the collisions of hard spheres 5 Å across. It's the forward rate alone, in the high-pressure limit, so a small molecule at a reactor's pressure can be far slower, and a surface far faster. The rates aren't checked against measurements, and an error of 10 kJ/mol changes one 8-fold at 300 °C. The methods share their entropies, whose error can be tenfold too, and isn't in the spread.", "200 °C": {"log10_of_the_rate_per_s": {"ωB97M-V": -6.7, "PBE0-D3(BJ)": -8.2, "r²SCAN-D4": -6.8, "ωB97M(2)": -6.9, "CCSD(T)": -6.7}, "spread_across_methods_in_powers_of_ten": 1.5, "in_ωB97M-V": {"set_by": "the saddle", "ΔH_kJ_per_mol": 167, "log10_of_the_prefactor_of_exp(−ΔH/RT)_per_s": 11.8}}, "300 °C": {"log10_of_the_rate_per_s": {"ωB97M-V": -3.4, "PBE0-D3(BJ)": -4.6, "r²SCAN-D4": -3.4, "ωB97M(2)": -3.5, "CCSD(T)": -3.3}, "spread_across_methods_in_powers_of_ten": 1.3, "in_ωB97M-V": {"set_by": "the saddle", "ΔH_kJ_per_mol": 167, "log10_of_the_prefactor_of_exp(−ΔH/RT)_per_s": 11.9}}, "400 °C": {"log10_of_the_rate_per_s": {"ωB97M-V": -1.0, "PBE0-D3(BJ)": -2.0, "r²SCAN-D4": -1.0, "ωB97M(2)": -1.1, "CCSD(T)": -1.0}, "spread_across_methods_in_powers_of_ten": 1.1, "in_ωB97M-V": {"set_by": "the saddle", "ΔH_kJ_per_mol": 167, "log10_of_the_prefactor_of_exp(−ΔH/RT)_per_s": 12.0}}}, "species": [{"species": "MoO(NMe2)4", "name": "tetrakis(dimethylamido)oxomolybdenum", "formula": "C8H24MoN4O", "spin": "singlet", "starts_relaxed": {"by the learned potential": 32, "by DFT, until clearly higher": 2}, "in_PBE0-D3(BJ)": {"bonds_to_the_centre": [{"ligand": "O", "count": 1, "distances_Å": {"Mo–O": 1.684}, "bond_order": 1.78, "relaxed_force_constant_N_per_m": 730, "ligand's_intrinsic_charge_e": -0.56}, {"ligand": "NMe2", "count": 1, "distances_Å": {"Mo–N": 1.96}, "bond_order": 0.89, "relaxed_force_constant_N_per_m": 286, "ligand's_intrinsic_charge_e": -0.23}, {"ligand": "NMe2", "count": 1, "distances_Å": {"Mo–N": 1.972}, "bond_order": 0.9, "relaxed_force_constant_N_per_m": 285, "ligand's_intrinsic_charge_e": -0.25}, {"ligand": "NMe2", "count": 2, "distances_Å": {"Mo–N": 2.02}, "bond_order": 0.81, "relaxed_force_constant_N_per_m": 265, "ligand's_intrinsic_charge_e": -0.28}], "angles_degrees": {"N–Mo–N": [89, 90, 91, 93, 114, 178], "N–Mo–O": [87, 91, 117, 129]}, "centre's_charge_e": {"intrinsic": 1.58, "Bader": 2.49}, "dipole_moment_D": 2.83, "highest_filled_level_eV": -5.59, "orbital_gap_eV": 3.91, "zero_point_energy_kJ_per_mol": 869.8, "entropy_at_298_K_J_per_mol_K": 619, "strongest_harmonic_infrared_bands_[cm⁻¹,km/mol]": [[970, 242], [994, 383], [2956, 235], [2971, 390], [2981, 189]], "atoms_Å": "Mo 0.000 0.000 0.000; O 0.345 0.752 -1.467; C 2.648 -0.756 1.119; N 1.231 -0.711 1.349; C 0.821 -1.339 2.575; H 3.201 -0.253 1.923; H 2.904 -0.263 0.180; H 3.010 -1.793 1.064; H -0.260 -1.268 2.706; H 1.300 -0.872 3.448; H 1.094 -2.404 2.591; C -2.837 -0.887 -0.510; N -1.905 -0.288 0.419; C -2.621 0.464 1.425; H -2.318 -1.515 -1.228; H -3.399 -0.124 -1.067; H -3.570 -1.498 0.032; H -3.146 1.332 1.001; H -1.957 0.819 2.209; H -3.380 -0.178 1.889; C 0.366 2.058 2.328; N 0.040 1.778 0.959; C -0.435 2.971 0.304; H 0.840 1.200 2.800; H -0.520 2.329 2.924; H 1.053 2.913 2.395; H 0.253 3.809 0.479; H -0.521 2.810 -0.770; H -1.419 3.283 0.686; C 0.118 -1.929 -2.423; N 0.029 -1.753 -0.999; C -0.125 -3.020 -0.338; H 0.281 -0.971 -2.912; H 0.944 -2.607 -2.684; H -0.798 -2.381 -2.835; H -1.004 -3.564 -0.715; H 0.745 -3.670 -0.510; H -0.254 -2.897 0.735"}}, {"species": "Mo(O)H(NMe2)3", "name": "tris(dimethylamido)hydridooxomolybdenum", "formula": "C6H19MoN3O", "spin": "singlet", "starts_relaxed": {"by the learned potential": 36, "by DFT, until clearly higher": 2}, "in_PBE0-D3(BJ)": {"bonds_to_the_centre": [{"ligand": "O", "count": 1, "distances_Å": {"Mo–O": 1.685}, "bond_order": 1.74, "relaxed_force_constant_N_per_m": 775, "ligand's_intrinsic_charge_e": -0.6}, {"ligand": "H", "count": 1, "distances_Å": {"Mo–H": 1.669}, "bond_order": 0.74, "relaxed_force_constant_N_per_m": 217, "ligand's_intrinsic_charge_e": -0.17}, {"ligand": "NMe2", "count": 3, "distances_Å": {"Mo–N": 1.959}, "bond_order": 0.91, "relaxed_force_constant_N_per_m": 308, "ligand's_intrinsic_charge_e": -0.22}], "angles_degrees": {"H–Mo–N": [70, 132], "H–Mo–O": [114], "N–Mo–N": [98, 137], "N–Mo–O": [105, 115]}, "centre's_charge_e": {"intrinsic": 1.45, "Bader": 2.33}, "dipole_moment_D": 2.9, "highest_filled_level_eV": -5.87, "orbital_gap_eV": 4.72, "zero_point_energy_kJ_per_mol": 675.5, "entropy_at_298_K_J_per_mol_K": 538, "strongest_harmonic_infrared_bands_[cm⁻¹,km/mol]": [[983, 293], [1000, 170], [2977, 390], [2984, 240], [3020, 169]], "atoms_Å": "Mo 0.000 0.000 0.000; O -0.734 1.495 -0.252; H -1.024 -1.152 0.640; C 0.958 1.047 2.442; N 0.246 -0.111 1.940; C -0.423 -0.814 3.000; H 0.279 1.755 2.936; H 1.723 0.740 3.167; H 1.467 1.586 1.642; H 0.294 -1.094 3.784; H -1.198 -0.195 3.475; H -0.891 -1.721 2.624; C -0.495 -0.536 -2.728; N -0.703 -1.142 -1.428; C -1.688 -2.186 -1.490; H -1.422 -0.099 -3.122; H -0.134 -1.285 -3.446; H 0.251 0.259 -2.687; H -2.676 -1.799 -1.779; H -1.402 -2.938 -2.239; H -1.783 -2.682 -0.527; C 2.643 1.008 -1.070; N 1.883 -0.076 -0.507; C 2.620 -1.296 -0.345; H 3.510 1.256 -0.442; H 3.025 0.752 -2.068; H 2.027 1.904 -1.163; H 3.482 -1.158 0.321; H 1.986 -2.072 0.091; H 2.991 -1.672 -1.308"}}, {"species": "MeN=CH2", "name": "N-methylmethanimine", "formula": "C2H5N", "smiles": "C=NC", "spin": "singlet"}], "run_times": ["search over shapes, conformers and spins, with the learned potential OrbMol-v2, 3 runs (8 to 38 atoms): 23 to 417 s each on 4 vCPUs (AMD EPYC).", "PBE0-D3(BJ) relaxations and vibrations, in the DFT code, 2 runs (30 to 38 atoms): 337 to 657 s each on 16 vCPUs (AMD EPYC).", "single points in four functionals, with PBE0's charges and bond orders, in the DFT code, 3 runs (30 to 38 atoms): 126 to 335 s each on 16 vCPUs (AMD EPYC).", "PBE0-D3(BJ) relaxations and vibrations, in the DFT code (8 atoms): 34 s on 4 vCPUs (AMD EPYC).", "single points in four functionals, with PBE0's charges and bond orders, in the DFT code (8 atoms): 23 s on 4 vCPUs (AMD EPYC).", "PBE0 single points without and with spin–orbit coupling, in the DFT code, 2 runs (38 atoms): 20 to 22 s each on 16 vCPUs (AMD EPYC).", "CCSD(T) in a triple-zeta basis, and MP2 in a quadruple-zeta one, in the DFT code (38 atoms): 154 s on one H100.", "PBE0 single points without and with spin–orbit coupling, in the DFT code (30 atoms): 23 s on 8 vCPUs (AMD EPYC).", "CCSD(T) in a triple-zeta basis, and MP2 in a quadruple-zeta one, in the DFT code, 2 runs (30 to 38 atoms): 60 to 111 s each on one H200.", "PBE0 single points without and with spin–orbit coupling, in the DFT code (8 atoms): 4 s on 4 vCPUs (AMD EPYC).", "CCSD(T) in a triple-zeta basis, and MP2 in a quadruple-zeta one, in the DFT code (8 atoms): 6 s on 8 vCPUs (AMD EPYC).", "search for the saddle point, with the learned potential OrbMol-v2 (38 atoms): 1,433 s on 4 vCPUs (AMD EPYC).", "PBE0-D3(BJ) saddle search and vibrations, in the DFT code (38 atoms): 1,108 s on 16 vCPUs (AMD EPYC)."]}